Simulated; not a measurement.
{"formula": "CaMn2Si2", "space_group": "I4/mmm", "property": "optical response and colour of a metal", "method": {"name": "r²SCAN", "program": "dft", "known_error": "In our tests on 21 metals, its reflectance near 633 nm missed the measured one by 4 percentage points in the median, but by 19 to 28 in copper, TiN and AuAl₂, and in an earlier test by 38 in VN."}, "notes": ["The spectrum is that of independent particles, without local fields or spin–orbit coupling. The free electrons' damping isn't calculated, but taken as 0.1 eV. The transitions between bands are smeared by 0.1 eV, and their lifetimes, which would smooth peaks and dips, are left out.", "A reflectance is a flat surface's at normal incidence, and the colour is that of its mirror reflection in daylight. They and ε are means over polarisations. The film is free-standing and has that mean ε, and the sunlight is AM1.5G. The sphere is far smaller than the wavelength, and a value for a range is a mean over photon energy. The dip is the lowest clear local minimum from 390 to 750 nm, and its place is only rough.", "These are the figures of the magnetic order that is given, and can change much with that order. The plasma energy and colour can be far off if the moments are false.", "The lowest plasmon is taken as the first energy at which ε₁ rises through zero with an ε₂ under 2, or under 5 if that zero is sharp. The strongest peak of energy loss can lie far higher. Over 8 eV ε₁ often grazes zero, so the plasmon can be many eV wide, and another zero could have counted. Its energy hasn't been tested against measurement.", "The remaining notes are on the crystal's structure and ground state.", "r²SCAN can give a metal moments that are too large, or that the real one lacks, and can choose the wrong order.", "r²SCAN's large moments on Mn made several metals' volumes over 5% too large in our tests."], "values": {"unscreened_plasma_energy_of_free_electrons_eV": 1.78, "polarisation_of_plasmon_and_onset": "none, as they are those of the mean ε", "lowest_plasmon_eV": 15.81, "interband_onset_eV": null, "reflectance_percent": {"450 nm": 45, "550 nm": 56, "633 nm": 52, "650 nm": 50}, "permittivity_at_633_nm": {"ε1": 17, "ε2": 23}, "dip_in_reflectance": {"wavelength_nm": 400, "reflectance_percent": 41}, "interband_ε2": {"0.5 eV": 19, "0.75 eV": 9.7, "1 eV": 7.1, "1.25 eV": 9.2, "1.5 eV": 16, "2 eV": 26, "3 eV": 12, "5 eV": 8.6}, "colour_CIELAB": {"L*": 78, "a*": -2, "b*": 9, "C*": 9}, "sunlight_absorbed_by_an_opaque_piece_percent": 54, "daylight_through_a_10_nm_film_percent": 21, "width_of_hyperbolic_range_eV": 0.0, "absorption_of_a_small_sphere_in_water_um2_per_um3": {"400 to 700 nm": 14, "700 to 1350 nm": 3.2}, "mean_interband_ε2_from_800_to_2500_nm": 11}, "structure": {"cell": {"a": 4.104, "c": 10.438}, "sites": [["Ca", "2a", 0, 0, 0], ["Mn", "4d", 0, 0.5, 0.25], ["Si", "4e", 0, 0, 0.384]], "relaxed_in": "r²SCAN", "starting_structure": "a calculated one from the Open Quantum Materials Database"}, "ground_state": {"method": "r²SCAN", "program": "dft", "energy_above_hull_meV_per_atom": 0, "magnetic_order": "antiferromagnetic"}, "notes_on_the_results": {"notes": ["The mean ε₁ first rises through zero at 0.61 eV, but with an ε₂ of 15 that is too damped to count as a plasmon. The lowest zero that is sharp, or has little loss, is the plasmon at 15.81 eV.", "Up to 8 eV, the mean ε₂ of the transitions between bands has local peaks of 29 at 2.1 eV and 9.7 at 4.7 eV. It is already over 1 at 0.3 eV, the lowest energy that is looked at, so no onset is given. A clear window, in which it stays under 1 just above the plasmon, is looked for only where the plasmon lies under 5 eV.", "At 633 nm, depending on the polarisation, it reflects 51% across c and 53% along c, a contrast of 2 points.", "The absorption of a small sphere of it in water has no strong, clear peak between 0.5 and 5 eV, but rises to 55 μm² per μm³ by 5 eV. The sphere's plasmon needs ε₁ near −3.5 and a small ε₂.", "From 3.70 eV to 4.49 eV, ε₁ is negative for one polarisation and positive for another, and that is the widest of several such stretches. But to count as hyperbolic it has to be larger in size than ε₂ in both, and no such range is 0.05 eV wide. Within that stretch it comes nearest at 4.08 eV, where ε is 2.4 + 6.3i across c and −3.0 + 8.0i along c."]}, "run_times": {"this_property": ["r²SCAN single point with independent-particle optics (5 atoms, 972 k-points, 42 empty bands, spin-polarised): 25 min on 4 vCPUs (AMD EPYC)."]}}